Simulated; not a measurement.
{"formula": "Ca2Co6P5", "space_group": "I4/mmm", "property": "magnetic ground state among collinear orders", "method": {"name": "r²SCAN", "program": "dft", "known_error": "On metals of V to Ni other than oxides and halides in our tests, it told rightly whether a magnet has a net moment or is an antiferromagnet in 82 of 96, made strong magnets' net moments 14% too large on average, and gave moments to 13 of 22 that have no magnetic order. Its competing phases and elements may have used any of our builds. Put on one zero, their energies agreed within 0.13 meV per atom in nine of ten, but about one magnetic run in fifty ended in another state."}, "notes": ["The moments are spins alone, and a site's is that within a sphere whose radius is about 0.4 of its atom's shortest bond.", "A label such as Co1 counts that element's sites, in the structure's order.", "r²SCAN puts the magnetic metals Cr, Fe and Co too low in energy beside many of their compounds, so one that has been made can seem unstable, most of all where that element is among its competing phases.", "Plain r²SCAN's moments in the antiferromagnetic metals that we tested were about right where the measured ones are large, but 1 to 2 μB too high where those are about 2 μB or less. Plain r²SCAN also gives moments, small or large, to many metals that have no magnetic order."], "caution": "Some of these results are doubtful; see the notes after them.", "structure": {"cell": {"a": 3.745, "c": 24.58}, "sites": [["Ca", "4e", 0, 0, 0.1508], ["Co", "4d", 0, 0.5, 0.25], ["Co", "8g", 0, 0.5, 0.052], ["P", "2a", 0, 0, 0], ["P", "4e", 0, 0, 0.2962], ["P", "4e", 0, 0, 0.402]], "relaxed_in": "r²SCAN", "starting_structure": "a calculated one from the Open Quantum Materials Database"}, "values": {"magnetic_order": "antiferromagnetic", "kind_of_order_is_decided_in_this_method": false, "net_moment_μB_per_formula_unit": 0.0, "site_moments_μB": {"Co1": [0.61, -0.61], "Co2": [0.03, -0.03]}, "list_of_orders": [{"order": "parallel spins", "energy_meV_per_magnetic_atom": 0}, {"order": "the ground state's order", "energy_meV_per_magnetic_atom": 0.2}, {"order": "spins opposed in all of the Co2–Co2 pairs at 2.56 Å, half of the Co1–Co1 pairs at 2.65 Å and all at 3.74 Å (0.2 to 0.6 μB on Co)", "energy_meV_per_magnetic_atom": 35}]}, "ground_state": {"method": "r²SCAN", "program": "dft", "energy_above_hull_meV_per_atom": 21}, "notes_on_the_results": {"notes": ["By their coarse meshes of k-points, the list's energies can be several meV off.", "The magnetic order is undecided, since the lowest states are too close to rank with confidence. One of them has a net moment of 1.2 μB per formula unit, and the values are for another. Spins are parallel out to 11.84 Å, and opposed in all of the Co1–Co1 pairs at 12.29 Å and in all at 12.57 Å. The spins form alternating (001) layers, 12.3 Å apart.", "This is the lowest state found from nine collinear starts. The list's distances and energies, per magnetic atom, are from rougher runs with fewer k-points, on the structure relaxed from parallel spins. With the full k-points, and relaxed only where that promised a gain, this state lies 1.3 meV per magnetic atom below parallel spins. Relaxing this order promised next to no gain, so its structure is the one to which the parallel start relaxed. The list leaves out further states, from +36 up. The atoms that count as magnetic here are 1/3 of the Co."]}}